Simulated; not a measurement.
{"formula": "Na4PbSi2Te6", "space_group": "C2", "property": "orbital make-up of the electronic states", "method": {"name": "r²SCAN+rVV10, with Löwdin's projections of the states", "program": "our DFT code", "known_error": "In our tests on 61 crystals, our DFT code and VASP agreed within 0.05 eV on a centre and 1 point on a share nine times in ten, but another choice of orbitals often changes a share by 10 to 60% of itself, and typically moves a centre by 0.1 eV, or by 0.3 for an early metal's d and 0.7 for a metal's p."}, "notes": ["Our DFT code projects the states on free atoms' orbitals, made orthogonal by Löwdin's method, and our own script averages over energy, so counts and shares are approximate.", "A shell's centre is the mean energy of the middle 80% of its filled states, over all its element's atoms, and its marks are the means around their 10% and 90% points. Its count includes its share of the bonds, so a formally empty shell has one too.", "Energies are from the valence-band top, and states are counted down to −17 eV. A shell may have gaps between its marks, so its centre is a mean and needn't be a level. Weight in a distant band can pull a mark far out, and the centre too.", "The shares of the highest filled and the lowest empty state are means over any states that are degenerate with them. Those within 0.3 eV can differ, since a flatter band nearby can outweigh that state.", "These states are calculated without spin–orbit coupling, which would split Pb 6p and Te 5p.", "The remaining notes are on the crystal's structure and ground state.", "Without spin–orbit coupling, the gap in r²SCAN+rVV10 of a compound of Pb, Bi or Po can be far wider than the real one, as it is in PbTe and Bi₂Te₃.", "With spin–orbit coupling a gap in r²SCAN+rVV10 is usually too narrow, so it needn't be nearer the real one than the gap without."], "caution": "Some of these results are doubtful; see the notes after them.", "values": {"filled_shells": {"Pb 6s": {"electrons_per_atom": 2.0, "centre_eV": -7.2, "lower_mark_eV": -9.5, "upper_mark_eV": -1.5}, "Pb 6p": {"electrons_per_atom": 1.8, "centre_eV": null, "lower_mark_eV": null, "upper_mark_eV": -1.3}, "Si 3p": {"electrons_per_atom": 2.5, "centre_eV": null, "lower_mark_eV": null, "upper_mark_eV": -1.9}, "Te 5s": {"electrons_per_atom": 1.8, "centre_eV": -10.49, "lower_mark_eV": -11.7, "upper_mark_eV": -6.6}, "Te 5p": {"electrons_per_atom": 4.7, "centre_eV": -1.83, "lower_mark_eV": -4.3, "upper_mark_eV": -0.5}}, "shares_within_0.3_eV_of_the_valence_band_top_percent": {"Te 5p": 84, "Pb 6s": 10, "Si 3p": 1, "Pb 6p": 1, "the rest": 4}, "shares_within_0.3_eV_of_the_conduction_band_bottom_percent": {"Te 5p": 37, "Pb 6p": 10, "Si 3p": 6, "Te 5s": 6, "the rest": 41}, "shares_of_the_highest_filled_state_percent": {"Te 5p": 84, "Pb 6s": 10, "Si 3p": 1, "the rest": 4}, "shares_of_the_lowest_empty_state_percent": {"Te 5p": 35, "Pb 6p": 9, "Te 5s": 6, "Si 3p": 5, "the rest": 45}}, "structure": {"cell": {"a": 7.589, "b": 13.13, "c": 8.365, "beta": 107.63}, "sites": [["Na", "2a", 0, 0, 0], ["Na", "2a", 0, 0.3248, 0], ["Na", "2a", 0, 0.6605, 0], ["Na", "2b", 0, 0.4945, 0.5], ["Pb", "2b", 0, 0.1623, 0.5], ["Si", "4c", 0.0482, 0.8285, 0.6473], ["Te", "4c", 0.2344, 0.8297, 0.2562], ["Te", "4c", 0.2359, 0.6696, 0.7431], ["Te", "4c", 0.2411, 0.9852, 0.746]], "relaxed_in": "r²SCAN+rVV10", "starting_structure": "a guess, made by putting other elements into another crystal's structure, and relaxing or resizing it with learned potentials"}, "ground_state": {"method": "r²SCAN+rVV10", "program": "our DFT code", "energy_above_hull_meV_per_atom": 0, "magnetic_order": "none"}, "notes_on_the_results": {"notes": ["Part of Pb 6p lies far down, among the s bands, which pull its lower mark down to −9.3 eV, and can pull its centre too, which comes out at −2.96 eV, so neither is given as a value.", "Part of Si 3p lies far down, among the s bands, which pull its lower mark down to −10.7 eV, and can pull its centre too, which comes out at −4.61 eV, so neither is given as a value.", "The rest of the states lies in shells that aren't named, such as most elements' outer s, or in no orbital, as between the atoms. At the conduction-band bottom it is so large that the named shells are a poor description. Most metals' empty p shells aren't projected on, so their neighbours' counts and shares take in part of that weight."]}, "run_times": {"this_property": ["Our DFT code, r²SCAN+rVV10 single point with density of states (13 atoms, 4×4×4 k-mesh, 567-point k-mesh for the density of states): 69 s on 16 vCPUs (Intel Xeon)."]}}